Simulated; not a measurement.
{"formula": "Mg4Te3Se", "space_group": "P-4m2", "property": "Bader charges", "method": {"name": "r²SCAN+rVV10, with Bader's analysis of the density", "program": "our DFT code", "known_error": "In our tests on over 100 crystals, our DFT code's and VASP's mean charges of an element differed by 0.01 e in the median, and by about 0.3 e at most, in perchlorates, where our DFT code's match a calculation with all the electrons."}, "notes": ["A Bader charge is not an oxidation state: in a salt it's usually smaller, and in an alloy it also counts how the atoms share the space.", "Our own script averages the atoms' charges, and gives any maximum of the density on a bond between two like atoms of a non-metal or metalloid to those atoms.", "The values leave out spin–orbit coupling.", "The remaining notes are on the crystal's structure and ground state.", "The gap in r²SCAN+rVV10 is typically 20 to 30% too narrow, by our tests.", "With spin–orbit coupling a gap in r²SCAN+rVV10 is usually too narrow, so it needn't be nearer the real one than the gap without."], "values": {"mean_charges_e": {"Mg": 1.62, "Te": -1.6, "Se": -1.66}, "mean_basin_volumes_Å3": {"Mg": 7.4, "Te": 57.9, "Se": 47.8}}, "structure": {"cell": {"a": 4.476, "c": 12.533}, "sites": [["Mg", "2g", 0, 0.5, 0.1314], ["Mg", "2g", 0, 0.5, 0.6074], ["Te", "1a", 0, 0, 0], ["Te", "2f", 0.5, 0.5, 0.2623], ["Se", "1d", 0, 0, 0.5]], "relaxed_in": "r²SCAN+rVV10", "starting_structure": "a calculated one from the Materials Project"}, "ground_state": {"method": "r²SCAN+rVV10", "program": "our DFT code", "energy_above_hull_meV_per_atom": 19, "magnetic_order": "none"}, "run_times": {"this_property": ["Our DFT code, r²SCAN+rVV10 single point with Bader charges (8 atoms, 144 k-points): 18 s on 4 vCPUs (AMD EPYC)."]}}